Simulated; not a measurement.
{"formula": "AgZn2AlTe4", "space_group": "I-42m", "property": "point defect", "of": {"defect": "In on Zn's site"}, "method": {"name": "DD-RSH-CAM supercell at one k-point, with the atoms held where r²SCAN+rVV10 left them after a search in PBEsol, and corrected for its size", "program": "VASP 6.6.1, with our DFT code for the band gap and the permittivities, and pydefect 0.10.1 for the correction", "known_error": "Seventeen donors' levels were 0.19 eV from measured ones on average, but the six deeper than 0.1 eV were 0.4 off and the worst 1.7."}, "notes": ["Charges from +1 to −1 were calculated, in a supercell of 48 atoms whose images lie 11.5 Å apart. There, at one mean-value k-point, away from Γ, VASP relaxed nine defect structures with PBEsol, and then, with r²SCAN+rVV10, the best at each charge that the defect held. A relaxation stops, often at its first step in the second functional, once it is predicted to gain under 4 meV more in the first or 8 meV in the second, and that gain is counted. One that runs out of steps may have up to 50 meV left. The size correction (after Kumagai and Oba) uses a static permittivity of 10.0 to 10.1 by axis.", "VASP then ran DD-RSH-CAM on four of the defect's structures and on the perfect cell, with the atoms held. Those are the states that were stable in r²SCAN or might become so, and the hybrid hasn't tested any other charge. The valence-band top is the perfect cell's highest level, moved by r²SCAN's step from its k-point to the true top, and the gap of 2.5 eV is DD-RSH-CAM's by our DFT code. These values leave out spin–orbit coupling, which narrows the ground state's gap by 0.22 eV. DD-RSH-CAM's share of exact exchange falls from 100% at short range to 13% at long range, which is the inverse of the crystal's electronic permittivity, and is half way between at 0.4 Å.", "Only the nearest neighbours are listed, so longer bonds may be left out.", "The remaining notes are on the crystal's structure and ground state.", "r²SCAN+rVV10 puts Cu's and Ag's filled d levels too high, so such a compound's gap is typically 0.6 to 1.1 eV too narrow, and can close.", "With spin–orbit coupling a gap in r²SCAN+rVV10 is usually too narrow, so it needn't be nearer the real one than the gap without."], "caution": "Some of these results are doubtful; see the notes after them.", "structure": {"cell": {"a": 6.202, "c": 12.129}, "sites": [["Ag", "2a", 0, 0, 0], ["Zn", "4d", 0, 0.5, 0.25], ["Al", "2b", 0, 0, 0.5], ["Te", "8i", 0.2406, 0.2406, 0.3719]], "relaxed_in": "r²SCAN+rVV10", "starting_structure": "a calculated one, made by putting other elements into a structure from the Materials Project or the Crystallography Open Database and relaxing it with the learned potential PET-OMat"}, "values": {"host_band_gap_eV": 2.51, "stable_charges": [1, -1], "transition_levels": [{"charges": "+1/-1", "above_valence_band_eV": 1.91, "below_conduction_band_eV": 0.6}]}, "ground_state": {"method": "r²SCAN+rVV10", "program": "our DFT code", "energy_above_hull_meV_per_atom": 5, "magnetic_order": "none"}, "notes_on_the_results": {"notes": ["As the Fermi level rises through the gap, the defect's charge goes from +1 to −1. (+1/−1) lies 1.91 eV above the valence-band top and 0.60 eV below the conduction-band bottom. It takes more than one electron at once (negative U), and there the charge 0 lies 0.11 eV higher.", "Counting from the valence-band top, the study from r²SCAN+rVV10's energies, in HSE06's gap of 2.1 eV, has (+1/0) at 1.60 eV; (0/−1) unsettled at 1.69 eV. That puts (+1/0) 0.48 eV below HSE06's conduction-band bottom. That study's energy at a charge of 0 isn't plain r²SCAN's, whose self-interaction tends to spread a carrier. The trapped electron's energy is taken from its orbital, as calculated in the same structure without that carrier. Not all of that study's levels are settled.", "At a charge of +1, it has 4 Te at 2.81 Å, where Zn had 4 Te at 2.65 Å. At a charge of −1, it has 5 Te at 2.97 to 3.57 Å, 1 Ag at 2.99 Å, 1 Al at 3.07 Å and 1 Zn at 3.10 Å, where Zn had 4 Te at 2.65 Å (of which 1 Te is now 4.25 Å away), and lies 1.9 Å off the site.", "With self-interaction taken out, the study in r²SCAN traps an electron 0.48 eV from the conduction-band bottom, at a charge of 0. Methods can differ by half an eV or more on such a carrier, even on one structure."]}, "run_times": {"this_property": ["Our DFT code, r²SCAN DFPT permittivity and Born charges with their ground state (8 atoms, 75 k-points, 7×7×7 k-mesh for the density and further k-points of its own for the field's response): 39 s on 16 vCPUs (AMD EPYC).", "Our DFT code, RPA@r²SCAN dielectric matrix at one q-point with its ground state (8 atoms, 4 k-points, 973 empty bands, 150 eV screening cutoff): 31 s on 16 vCPUs (AMD EPYC).", "Our DFT code, DD-RSH-CAM single point (8 atoms, 75 k-points): 55 s on 16 vCPUs (AMD EPYC).", "Our DFT code, DD-RSH-CAM's screened stand-in single point with band energies (8 atoms, 75 k-points, bands at 2 k-points): 93 s on 16 vCPUs (AMD EPYC).", "Our DFT code, r²SCAN single point, 2 runs (8 atoms): 8 s (36 k-points) and 14 s (200 k-points) on 4 vCPUs (Intel Xeon 6975P-C).", "Our DFT code, r²SCAN single point with band energies, 3 runs (8 atoms): from 8 s (36 k-points, bands at 13 k-points) to 22 s (36 k-points, bands at 49 k-points) on 4 vCPUs, summing to 38 s.", "Our DFT code, HSE06 single point with band energies (8 atoms, 75 k-points, bands at 2 k-points): 61 s on 16 vCPUs (Intel Xeon).", "Our DFT code, r²SCAN DFPT Γ-point phonons, permittivity and Born charges with their ground state (8 atoms, 75 k-points, 7×7×7 k-mesh for the density and further k-points of its own for the field's response): 3.4 min on 4 vCPUs (Intel Xeon 6975P-C).", "pydefect, finite-size charge corrections, 15 runs: 2 to 5 s each on 4 vCPUs, summing to 44 s.", "Its runs, timed or not, include those on the perfect crystal, and the semilocal search for the defect's structures."]}}